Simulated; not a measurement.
{"formula": "Ti3Nb4V2", "space_group": "P-1", "property": "magnetic ground state among collinear orders", "method": {"name": "r²SCAN", "program": "dft", "known_error": "On metals of V to Ni other than oxides and halides in our tests, it told rightly whether a magnet has a net moment or is an antiferromagnet in 82 of 96, made strong magnets' net moments 14% too large on average, and gave moments to 13 of 22 that have no magnetic order. Its competing phases and elements may have used any of our builds. Put on one zero, their energies agreed within 0.13 meV per atom in nine of ten, but about one magnetic run in fifty ended in another state."}, "notes": ["The moments are spins alone, and a site's is that within a sphere whose radius is about 0.4 of its atom's shortest bond.", "A label such as Ti1 counts that element's sites, in the structure's order.", "Plain r²SCAN's moments in the antiferromagnetic metals that we tested were about right where the measured ones are large, but 1 to 2 μB too high where those are about 2 μB or less. Plain r²SCAN also gives moments, small or large, to many metals that have no magnetic order."], "caution": "Some of these results are doubtful; see the notes after them.", "structure": {"cell": {"a": 6.46, "b": 7.017, "c": 7.818, "alpha": 69.55, "beta": 67.38, "gamma": 77.71}, "sites": [["Ti", "2i", 0.0293, 0.238, 0.3142], ["Ti", "2i", 0.1277, 0.1269, 0.6595], ["Ti", "2i", 0.2445, 0.0035, 0.0014], ["Nb", "2i", 0.3042, 0.4424, 0.6708], ["Nb", "2i", 0.3574, 0.8875, 0.3394], ["Nb", "2i", 0.4228, 0.3408, 0.9932], ["Nb", "2i", 0.4668, 0.7791, 0.6744], ["V", "2i", 0.0788, 0.6617, 0.0126], ["V", "2i", 0.194, 0.5544, 0.34]], "relaxed_in": "r²SCAN", "starting_structure": "a calculated one from the Alexandria database"}, "values": {"magnetic_order": "antiferromagnetic", "kind_of_order_is_decided_in_this_method": true, "net_moment_μB_per_formula_unit": 0.0, "site_moments_μB": {"Ti1": [0.27, -0.27], "Ti2": [0.65, -0.65], "Ti3": [0.07, -0.07], "Nb1": [0.11, -0.11], "Nb2": [0.11, -0.11], "Nb3": [0.08, -0.08], "Nb4": [0.09, -0.09], "V1": [1.73, -1.73], "V2": [1.52, -1.52]}, "list_of_orders": [{"order": "spins opposed in all of the V2–V2 pairs at 2.73 Å, none of the Ti2–V2 pairs at 2.77 Å and all of the V1–V2 pairs at 4.52 Å (0.7 μB on only 1/3 of the Ti)", "energy_meV_per_magnetic_atom": -39}, {"order": "spins opposed in all of the V2–V2 pairs at 2.73 Å, none of the Ti2–V2 pairs at 2.77 Å, all of the Ti1–Ti2 pairs at 2.83 Å, none at 2.87 Å and all of the V1–V2 pairs at 4.52 Å", "energy_meV_per_magnetic_atom": -31}, {"order": "spins opposed in all of the V2–V2 pairs at 2.73 Å, none of the Ti2–V2 pairs at 2.77 Å, all of the Ti1–Ti2 pairs at 2.83 Å, all at 2.87 Å and none of the V1–V2 pairs at 4.52 Å", "energy_meV_per_magnetic_atom": -21}, {"order": "spins opposed in none of the V2–V2 pairs at 2.73 Å, all of the Ti2–V2 pairs at 2.77 Å, none of the Ti1–Ti2 pairs at 2.83 Å, none at 2.87 Å and none of the V1–V2 pairs at 4.52 Å", "energy_meV_per_magnetic_atom": 0}]}, "ground_state": {"method": "r²SCAN", "program": "dft", "energy_above_hull_meV_per_atom": 68}, "notes_on_the_results": {"notes": ["By their coarse meshes of k-points, the list's energies can be several meV off.", "Spins are opposed in all of the V1–V2 pairs at 2.75 Å and in all of the V1–V1 pairs at 2.77 Å.", "This is the lowest state found from 46 collinear starts. The list's distances and energies, per V, are from rougher runs with fewer k-points, on the structure relaxed from parallel spins. The order that ends lowest has all of V2–V2 at 2.73 Å, none of Ti2–V2 at 2.77 Å, all of Ti1–Ti2 at 2.83 Å, all at 2.87 Å and all of V1–V2 at 4.52 Å opposed. With the two compared states relaxed and with the full k-points, this state lies 66 meV per V below the state that parallel spins led to. Some spins of a parallel start turned over by themselves, so there is no relaxed parallel state to compare with. The list leaves out further states, from −18.5 up."]}}